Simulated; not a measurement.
{"title": "Electromigration barriers: the Ca adatom on CaSi(001)", "crystal": {"formula": "CaSi", "structure": "CrB type", "space group": "Cmcm (63)", "r²SCAN conventional cell's edges in Å, and its angles": [4.544, 10.696, 3.901, 90.0, 90.0, 90.0]}, "face": "An ideal cut, bare and relaxed, with no search for a reconstruction or segregation. It has Ca and Si outermost.", "method": "Plane-wave PAW DFT, in a periodic slab of 60 atoms, 10.1 Å thick, with its lowest layers held, about 15 Å of vacuum and a dipole correction, at the perfect crystal's lattice at 0 K, with no spin–orbit coupling or zero-point energy. The learned potential PET-MAD proposed the starting structures, and gives none of the values. Structures and vibrations are r²SCAN's, without spin, with 0.25 eV of Gaussian smearing and k-points about 0.20 Å⁻¹ apart. Energies are single points on an interpolated mesh that is twice as fine, extrapolated from 0.15 eV of smearing to none, each with a search for lower electronic and magnetic states at 0.29 Å⁻¹. PBEsol and RPBE take those structures, scaled to their own volumes of the crystal. The smooth cutoff's middle is 360 eV in r²SCAN and 360 eV in the others.", "lab_check": "This method missed its lab check. The main method differed from 11 measured barriers of a metal's own adatom, on faces of Al, Cu, Ir, Rh and W, by 22% on average (9 too high), and gave no value for 1 more. Our limit for passing is 20%. Vacancies, formation energies and compounds' faces are unchecked.", "our_tests": "In r²SCAN, on pure metals, larger slabs moved 47 defects' easiest barriers on average by 5% of their mean size (0.29 eV at most, and 8 by over 10%), their formation energies by 10% (0.22 eV, and 22), and 39 activation energies by 4% (0.28 eV, and 7). Denser k-points moved barriers and activation energies by under 1% on average, and δD's prefactor by up to twofold. Compounds' faces weren't tested so. A search can miss a lower form or route. ", "about": "As this defect travels it carries 1 Ca atom with it. A migration barrier is the highest saddle of the lowest route found on which the defect advances without end, over the lowest form that has the same atoms, which needn't lie on that route. How much it carries depends on its number too, so the activation energy adds its formation energy, with atoms taken from or given to the bulk. That is an effective energy at 300 °C, with the chemical potentials that the bulk's single defects set at the exact composition. δD is its number per area in equilibrium, with its vibrations' entropy, times its diffusion coefficient and an atom's volume, on a terrace with no steps or thermal expansion. Neither δD nor the activation energy is given where it forms for under 0.15 eV in this slab, since a face with so cheap a defect wouldn't stay as it was cut. Rates are from classical harmonic transition-state theory, with the forms in equilibrium with each other, and are poor for barriers under about 0.15 eV. All methods use r²SCAN's vibrations of all the free atoms, in which any mode under 0.7 THz counts as that, but for a saddle's unstable one. Diffusion is that of a walk on the listed hops. A hop with no prefactor of its own takes that of r²SCAN's limiting one, and a form with no vibrations of its own takes the entropy of r²SCAN's lowest. The walk's count of parallel paths can be threefold off. The temperatures stand for a working chip, an accelerated test and the hottest step in making its wiring, at zero pressure. The current's force isn't calculated here. Lengths are in Å, volumes in Å³, charges in e and moments in μB. Bader charges are rough, and are left out where the program found their basins unstable.", "search": {"about": "The potential tried the extra atom's hops, alone and in exchange with a neighbour. The defect could have at most two further misplaced atoms or empty sites, within about 5 Å, and no deeper than 1.6 Å. That width left out its displaced neighbours. It sought no saddle over 7 eV. r²SCAN screened the likely hops by single points, and refined the lowest routes by climbing-image elastic bands.", "on the potential": {"forms": 3, "elastic bands": 11}, "in r²SCAN": {"single points": 4, "relaxations": 1, "elastic bands": 2}}, "supercell": [[11.3591, 5.3479, 0.0], [0.0, 10.6957, 0.0], [0.0, 0.0, 25.0]], "top layers of the clean face, in r²SCAN": {"Si": {"mean Bader charge": -1.43}, "Ca": {"mean Bader charge": 1.41}}, "forms, with energies over each method's lowest": [{"form": 1, "energy, eV": {"r²SCAN": 0.0, "PBEsol": 0.0, "RPBE": 0.0}, "in r²SCAN": {"parts": [{"part": "Ca adatom", "height over the top": 1.49, "straight beneath": "Ca, 3.6 down", "neighbours": {"Si": "2 at 2.86", "Ca": "1 at 3.54, 1 at 3.63, 2 at 3.80"}, "Bader charge": 1.2}], "structure": {"elements, in order": "Si10Ca10Si20Ca21", "positions": [[4.5436, 4.6138, 6.5], [2.2718, 11.4298, 8.4505], [6.8154, 9.9617, 6.5], [4.5436, 6.082, 8.4505], [9.0873, 4.6138, 6.5], [6.8154, 11.4298, 8.4505], [0.0, 4.6138, 6.5], [9.0873, 6.082, 8.4505], [2.2718, 9.9617, 6.5], [0.0, 6.082, 8.4505], [4.5436, 12.1756, 6.5], [2.2718, 3.868, 8.4505], [6.8154, 6.8278, 6.5], [4.5436, 9.2159, 8.4505], [9.0873, 12.1756, 6.5], [6.8154, 3.868, 8.4505], [0.0, 1.4799, 6.5], [9.0873, 9.2159, 8.4505], [2.2718, 6.8278, 6.5], [0.0, 9.2159, 8.4505], [4.5436, 4.7244, 10.4774], [2.2748, 11.4872, 12.4683], [4.5436, 4.7248, 14.4019], [2.3364, 11.4536, 16.4682], [6.8196, 10.0609, 10.485], [4.5436, 6.1597, 12.4613], [6.8066, 10.101, 14.4591], [4.5436, 5.989, 16.4134], [9.0906, 4.7187, 10.4686], [6.8125, 11.4872, 12.4683], [9.1074, 4.7924, 14.433], [6.75, 11.4536, 16.4675], [-0.0033, 4.7187, 10.4686], [9.0971, 6.1465, 12.4421], [-0.0203, 4.7924, 14.433], [9.1253, 6.147, 16.3952], [2.2676, 10.0609, 10.485], [-0.0098, 6.1465, 12.4422], [2.281, 10.1012, 14.4593], [-0.0384, 6.1471, 16.3953], [4.5436, 12.2362, 10.4485], [2.2626, 3.9562, 12.4416], [4.5435, 12.2995, 14.4476], [2.1554, 4.0991, 16.4955], [6.8176, 6.8885, 10.4502], [4.5436, 9.301, 12.4441], [6.84, 6.9238, 14.4826], [4.5435, 9.1885, 16.3831], [9.0897, 12.2352, 10.4479], [6.8245, 3.9562, 12.4416], [9.0751, 12.2941, 14.5106], [6.9315, 4.099, 16.4953], [-0.0025, 1.5396, 10.4478], [9.0938, 9.3069, 12.4648], [0.0121, 1.5984, 14.5108], [9.1031, 9.3802, 16.5455], [2.2696, 6.8885, 10.4502], [-0.0065, 9.307, 12.4649], [2.2472, 6.9238, 14.4827], [-0.0162, 9.38, 16.5458], [4.5441, 1.599, 18.0809]]}}}], "hops, with energies likewise": [{"hop": 1, "from form": 1, "to form": 1, "moves": ["Ca goes 3.66 Å, from Ca's site to off the sites", "Ca goes 3.66 Å, from off the sites to Ca's site"], "saddle, eV": {"r²SCAN": 0.75, "PBEsol": 0.67, "RPBE": 0.76}, "r²SCAN Vineyard prefactor from form 1, THz": 3.8}, {"hop": 2, "from form": 1, "to form": 1, "moves": ["Ca goes 3.61 Å, from off the sites to Ca's site", "Ca goes 3.26 Å, from Ca's site to off the sites"], "saddle, eV": {"r²SCAN": 0.94, "PBEsol": 0.92, "RPBE": 0.85}, "r²SCAN Vineyard prefactor from form 1, THz": 7.3}], "directions": {"along [100]": {"the hops in one period of r²SCAN's route, each in some orientation and sense": [1], "limiting hop": {"r²SCAN": 1, "PBEsol": 1, "RPBE": 1}, "migration barrier, eV": {"r²SCAN": 0.75, "PBEsol": 0.67, "RPBE": 0.76, "spread": "0.08 eV, or 12% of their mean size"}, "activation energy, with its formation, eV": {"r²SCAN": 1.22, "PBEsol": 1.14, "RPBE": 1.24, "spread": "0.09 eV, or 8% of their mean size"}, "rates": {"r²SCAN unstable mode, i THz": 1.2, "r²SCAN Vineyard prefactor from form 1, in the fixed cell, THz": 3.8, "log10 of the passages over one such saddle each way, per second, over the number of defects in the lowest form": {"100 °C": {"r²SCAN": 2.4, "PBEsol": 3.5, "RPBE": 2.3, "spread": 1.2}, "300 °C": {"r²SCAN": 5.9, "PBEsol": 6.6, "RPBE": 5.9, "spread": 0.7}, "400 °C": {"r²SCAN": 6.9, "PBEsol": 7.5, "RPBE": 6.9, "spread": 0.6}}}, "log10 of the defect's own diffusion coefficient at 300 °C, in cm²/s": {"r²SCAN": -8.7, "PBEsol": -8.0, "RPBE": -8.7}, "log10 of δD, in cm³/s": {"100 °C": {"r²SCAN": -27.3, "PBEsol": -26.1, "RPBE": -27.4, "spread": 1.3}, "300 °C": {"r²SCAN": -21.5, "PBEsol": -20.8, "RPBE": -21.6, "spread": 0.8}, "400 °C": {"r²SCAN": -19.9, "PBEsol": -19.3, "RPBE": -19.9, "spread": 0.6}}, "limiting saddle, in r²SCAN": {"moving atoms": [{"element": "Ca", "off the straight line": 0.76, "neighbours": {"Si": "1 at 2.97, 1 at 3.08, 1 at 3.11, 1 at 3.19", "Ca": "1 at 3.20, 1 at 3.35, 1 at 3.64"}, "Bader charge": 1.29}, {"element": "Ca", "off the straight line": 0.68, "neighbours": {"Si": "2 at 2.98, 1 at 3.01, 1 at 3.54", "Ca": "1 at 3.24, 1 at 3.46, 1 at 3.64"}, "Bader charge": 1.32}], "structure": {"elements, in order": "Si10Ca10Si20Ca21", "positions": [[4.5436, 4.6138, 6.5], [2.2718, 11.4298, 8.4505], [6.8154, 9.9616, 6.5], [4.5436, 6.082, 8.4505], [9.0873, 4.6138, 6.5], [6.8154, 11.4298, 8.4505], [0.0, 4.6138, 6.5], [9.0873, 6.082, 8.4505], [2.2718, 9.9617, 6.5], [0.0, 6.082, 8.4505], [4.5436, 12.1756, 6.5], [2.2718, 3.868, 8.4505], [6.8154, 6.8278, 6.5], [4.5436, 9.2158, 8.4505], [9.0873, 12.1756, 6.5], [6.8154, 3.868, 8.4505], [0.0, 1.4799, 6.5], [9.0873, 9.2158, 8.4505], [2.2718, 6.8278, 6.5], [0.0, 9.2158, 8.4505], [4.5455, 4.7276, 10.5013], [2.2766, 11.5514, 12.4018], [4.4127, 4.8152, 14.476], [2.5161, 11.7912, 16.383], [6.815, 10.0325, 10.4472], [4.539, 6.1626, 12.496], [6.82, 10.0993, 14.4362], [4.333, 6.1405, 16.4793], [9.084, 4.7276, 10.5112], [6.8138, 11.4501, 12.3994], [9.2107, 4.7223, 14.5115], [6.8371, 11.5519, 16.3537], [-0.0028, 4.7148, 10.47], [9.0905, 6.1299, 12.543], [-0.0814, 4.9099, 14.4496], [9.2496, 5.9554, 16.5507], [2.2743, 10.0708, 10.473], [-0.0076, 6.185, 12.4042], [2.3698, 10.2953, 14.448], [-0.2143, 6.3935, 16.3837], [4.5433, 12.2451, 10.4112], [2.2343, 4.0015, 12.4655], [4.5938, 12.3119, 14.2437], [1.905, 4.2555, 16.5655], [6.8183, 6.8776, 10.4737], [4.5558, 9.2943, 12.4504], [6.8265, 6.7685, 14.7746], [4.566, 9.5068, 16.5003], [9.0864, 12.2442, 10.4118], [6.8121, 3.9913, 12.4952], [9.0384, 12.2893, 14.2219], [8.8276, 2.9276, 17.1217], [-0.0133, 1.5451, 10.4438], [9.0737, 9.2829, 12.445], [0.0238, 1.6583, 14.5093], [9.0728, 9.4864, 16.5027], [2.2817, 6.8977, 10.4364], [0.0383, 9.3495, 12.4728], [2.2216, 7.0357, 14.4713], [0.483, 9.6368, 16.6057], [5.2145, 3.3268, 16.9247]]}}}, "across [100]": {"the hops in one period of r²SCAN's route, each in some orientation and sense": [2], "limiting hop": {"r²SCAN": 2, "PBEsol": 2, "RPBE": 2}, "migration barrier, eV": {"r²SCAN": 0.94, "PBEsol": 0.92, "RPBE": 0.85, "spread": "0.09 eV, or 10% of their mean size"}, "activation energy, with its formation, eV": {"r²SCAN": 1.41, "PBEsol": 1.39, "RPBE": 1.33, "spread": "0.08 eV, or 6% of their mean size"}, "rates": {"r²SCAN unstable mode, i THz": 1.1, "r²SCAN Vineyard prefactor from form 1, in the fixed cell, THz": 7.3, "log10 of the passages over one such saddle each way, per second, over the number of defects in the lowest form": {"100 °C": {"r²SCAN": 0.1, "PBEsol": 0.4, "RPBE": 1.4, "spread": 1.3}, "300 °C": {"r²SCAN": 4.6, "PBEsol": 4.8, "RPBE": 5.4, "spread": 0.8}, "400 °C": {"r²SCAN": 5.8, "PBEsol": 6.0, "RPBE": 6.5, "spread": 0.7}}}, "log10 of the defect's own diffusion coefficient at 300 °C, in cm²/s": {"r²SCAN": -9.7, "PBEsol": -9.5, "RPBE": -8.9}, "log10 of δD, in cm³/s": {"100 °C": {"r²SCAN": -29.1, "PBEsol": -28.7, "RPBE": -28.0, "spread": 1.1}, "300 °C": {"r²SCAN": -22.4, "PBEsol": -22.2, "RPBE": -21.7, "spread": 0.7}, "400 °C": {"r²SCAN": -20.6, "PBEsol": -20.4, "RPBE": -20.0, "spread": 0.6}}, "limiting saddle, in r²SCAN": {"moving atoms": [{"element": "Ca", "off the straight line": 0.57, "neighbours": {"Si": "1 at 2.88, 1 at 3.21, 1 at 3.26, 1 at 3.32", "Ca": "1 at 3.17, 1 at 3.44, 1 at 3.72"}, "Bader charge": 1.24, "moment": 0.15}, {"element": "Ca", "off the straight line": 0.49, "neighbours": {"Si": "1 at 2.80, 1 at 2.94", "Ca": "1 at 3.57, 1 at 3.72"}, "Bader charge": 1.11, "moment": 0.22}], "structure": {"elements, in order": "Si10Ca10Si20Ca21", "positions": [[4.5436, 4.6138, 6.5], [2.2718, 11.4298, 8.4505], [6.8154, 9.9616, 6.5], [4.5436, 6.082, 8.4505], [9.0873, 4.6138, 6.5], [6.8154, 11.4298, 8.4505], [0.0, 4.6138, 6.5], [9.0873, 6.082, 8.4505], [2.2718, 9.9617, 6.5], [0.0, 6.082, 8.4505], [4.5436, 12.1756, 6.5], [2.2718, 3.868, 8.4505], [6.8154, 6.8278, 6.5], [4.5436, 9.2158, 8.4505], [9.0873, 12.1756, 6.5], [6.8154, 3.868, 8.4505], [0.0, 1.4799, 6.5], [9.0873, 9.2158, 8.4505], [2.2718, 6.8278, 6.5], [0.0, 9.2158, 8.4505], [4.5452, 4.7121, 10.5048], [2.2718, 11.4745, 12.42], [4.4729, 4.6488, 14.4933], [2.4433, 11.6269, 16.4077], [6.8241, 10.0588, 10.4587], [4.5463, 6.0969, 12.5322], [6.8073, 10.0271, 14.3798], [4.478, 5.8919, 16.5529], [9.0875, 4.7269, 10.4915], [6.8183, 11.474, 12.4319], [9.1557, 4.8562, 14.4613], [6.7318, 11.2536, 16.3948], [-0.0025, 4.7381, 10.4777], [9.097, 6.1832, 12.4514], [-0.0637, 4.8959, 14.4156], [9.3106, 6.3582, 16.3302], [2.2659, 10.0453, 10.4618], [-0.0123, 6.2078, 12.4289], [2.3028, 10.1711, 14.4737], [-0.0996, 6.2628, 16.3784], [4.546, 12.2344, 10.4286], [2.2349, 3.9784, 12.4582], [4.566, 12.1996, 14.2556], [1.9085, 4.1221, 16.5342], [6.8217, 6.883, 10.4592], [4.5434, 9.2609, 12.4169], [6.805, 6.8853, 14.5321], [4.4877, 9.3394, 16.5206], [9.0876, 12.2504, 10.4468], [6.8423, 3.964, 12.4898], [8.9546, 12.4013, 14.5977], [7.0839, 5.7171, 17.8982], [-0.0021, 1.5466, 10.4323], [9.0878, 9.3225, 12.4539], [0.0822, 1.6747, 14.4136], [9.1093, 9.4234, 16.4982], [2.2684, 6.8886, 10.448], [-0.0069, 9.3255, 12.4944], [2.2594, 6.9517, 14.527], [0.0562, 9.5085, 16.5277], [4.9913, 2.727, 17.154]]}}}}, "for reference, copper's adatom on (111), calculated alike": {"migration barrier, eV": {"r²SCAN": 0.05, "PBEsol": 0.05, "RPBE": 0.05}, "activation energy, with its formation, eV": {"r²SCAN": 0.94, "PBEsol": 0.99, "RPBE": 0.75}}, "doubts": ["In r²SCAN the Si vacancy on (001) forms for under 0.15 eV, so in equilibrium this face wouldn't stay as it was cut.", "Some of these results are doubtful; see the notes after them."], "notes_on_the_results": {"doubts": ["The search found other magnetic states, lower by up to 0.02 eV in r²SCAN. Their energies are used, but their structures weren't relaxed again. r²SCAN tends to overstate metals' magnetism.", "Among the single defects, which set the chemical potentials: The search found other magnetic states, lower by up to 0.09 eV in r²SCAN. Their energies are used, but their structures weren't relaxed again. r²SCAN tends to overstate metals' magnetism."]}, "run_times": ["r²SCAN relaxation of the crystal, and its stresses in each functional, in the DFT code (4 atoms): 93 s on 16 vCPUs (AMD EPYC).", "r²SCAN relaxation of the clean face in the DFT code (12 atoms): 36 s on 16 vCPUs (Intel Xeon).", "r²SCAN relaxation, 2 runs (60 to 61 atoms): 14 to 36 s each on 16 vCPUs (AMD EPYC, Intel Xeon).", "r²SCAN single point, with a search for lower electronic states, in the DFT code, 3 runs (60 to 61 atoms): 14 to 20 s each on one H100.", "PBEsol single point, with a search for lower electronic states, in the DFT code, 3 runs (60 to 61 atoms): 112 to 204 s each on 16 vCPUs (Intel Xeon).", "RPBE single point, with a search for lower electronic states, in the DFT code, 3 runs (60 to 61 atoms): 97 to 235 s each on 16 vCPUs (AMD EPYC, Intel Xeon).", "r²SCAN vibrations in the DFT code (60 atoms): 539 s on 16 vCPUs (AMD EPYC).", "search for forms and paths on a learned potential (61 atoms): 130 s on 16 vCPUs (Intel Xeon).", "r²SCAN single points on proposed structures in the DFT code (61 atoms): 96 s on 16 vCPUs (AMD EPYC).", "r²SCAN climbing-image elastic band in the DFT code (61 atoms): 498 s on 16 vCPUs (Intel Xeon).", "r²SCAN climbing-image elastic band in the DFT code (61 atoms): 26 s on one H100.", "PBEsol single point, with a search for lower electronic states, in the DFT code (61 atoms): 20 s on one H100.", "r²SCAN vibrations, for some of the atoms, in the DFT code, 8 runs (61 atoms): 1,220 to 5,276 s each on 16 vCPUs (AMD EPYC, Intel Xeon).", "RPBE single point, with a search for lower electronic states, in the DFT code (61 atoms): 13 s on one H100.", "r²SCAN single point, with a search for lower electronic states, in the DFT code (61 atoms): 2,325 s on 16 vCPUs (Intel Xeon)."]}